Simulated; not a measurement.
{"formula": "Cs3La3PuO8", "space_group": "R-3m", "property": "orbital make-up of the electronic states", "method": {"name": "r²SCAN+U (U = 1 eV on Pu), with Löwdin's projections of the states", "program": "dft", "known_error": "We haven't tested it with a U on an f shell, and without a U another choice of orbitals often changes a share by 10 to 60% of itself, and typically moves a centre by 0.1 eV, or by 0.3 for an early metal's d and 0.7 for a metal's p."}, "notes": ["The DFT code projects the states on free atoms' orbitals, made orthogonal by Löwdin's method, and our own script averages over energy, so counts and shares are approximate.", "A shell's centre is the mean energy of the middle 80% of its filled states, over all its element's atoms, and its marks are the means around their 10% and 90% points. Its count includes its share of the bonds, so a formally empty shell has one too.", "What a shell has below the lowest energy that is counted, as in the 2s bands of N, O and F, is left out, so its count can be short.", "Energies are from the valence-band top, and states are counted down to −12 eV, or −17 for Cs 5p. A shell may have gaps between its marks, so its centre is a mean and needn't be a level. Weight in a distant band can pull a mark far out, and the centre too.", "The U lowers the filled states of the shell that it acts on and raises the empty ones, so these figures depend on its size.", "In reality the 5f states of Pu are much changed by spin–orbit coupling and by correlation, which are left out, so their figures are only a rough guide.", "The shares of the highest filled and the lowest empty state are means over any states that are degenerate with them. Those within 0.3 eV can differ, since a flatter band nearby can outweigh that state.", "The rest of the states lies in shells that aren't named, such as most elements' outer s, or in no orbital, as between the atoms. Most metals' empty p shells aren't projected on, so their neighbours' counts and shares take in part of that weight.", "The empty d shell of Cs isn't projected on, so the other atoms' shares take in part of that weight.", "The d shells of La and Pu are wide enough to take in part of the neighbours' states, so their weight in the filled states can be too high.", "The f shell of La is empty in the free atom, so its count is mixed in from other states, and its weight in the filled states depends much on the projection.", "These states are calculated without spin–orbit coupling, which would split Cs 5p.", "The remaining notes are on the crystal's structure and ground state.", "r²SCAN+U can choose the wrong magnetic order, or give one to a crystal that really has none."], "caution": "The crystal's structure or ground state is in some doubt; see the notes after the results.", "structure": {"cell": {"a": 7.415, "c": 20.843}, "sites": [["Cs", "9d", 0.5, 0, 0.5], ["La", "9e", 0.5, 0, 0], ["Pu", "3a", 0, 0, 0], ["O", "6c", 0, 0, 0.2779], ["O", "18h", 0.1551, 0.8449, 0.0524]], "relaxed_in": "r²SCAN+U (U = 1 eV on Pu)", "starting_structure": "a calculated one from the Alexandria database"}, "values": {"filled_shells": {"Cs 5p": {"electrons_per_atom": 5.9, "centre_eV": -8.76, "lower_mark_eV": -9.6, "upper_mark_eV": -8.1}, "La 5d": {"electrons_per_atom": 1.2, "centre_eV": -2.58, "lower_mark_eV": -3.5, "upper_mark_eV": -1.6}, "La 4f": {"electrons_per_atom": 0.2, "centre_eV": -1.71, "lower_mark_eV": -2.7, "upper_mark_eV": -1.1}, "Pu 6d": {"electrons_per_atom": 1.4, "centre_eV": -2.85, "lower_mark_eV": -4.6, "upper_mark_eV": -1.9}, "Pu 5f": {"electrons_per_atom": 4.8, "centre_eV": -1.23, "lower_mark_eV": -2.7, "upper_mark_eV": -0.2}, "O 2p": {"electrons_per_atom": 4.9, "centre_eV": -2.14, "lower_mark_eV": -3.1, "upper_mark_eV": -1.3}}, "shares_within_0.3_eV_of_the_valence_band_top_percent": {"Pu 5f": 52, "O 2p": 40, "La 5d": 2, "La 4f": 1, "the rest": 4}, "shares_within_0.3_eV_of_the_conduction_band_bottom_percent": {"Pu 5f": 85, "O 2p": 7, "La 5d": 3, "La 4f": 1, "the rest": 3}, "shares_of_the_highest_filled_state_percent": {"O 2p": 48, "Pu 5f": 46, "La 4f": 2, "the rest": 4}, "shares_of_the_lowest_empty_state_percent": {"Pu 5f": 85, "La 5d": 6, "O 2p": 4, "La 4f": 1, "the rest": 4}, "other_spins_edge_below_the_valence_band_top_eV": 1.14, "other_spins_edge_above_the_conduction_band_bottom_eV": 0.45, "top_and_bottom_have_opposite_spins": false}, "ground_state": {"method": "r²SCAN+U", "program": "dft", "energy_above_hull_meV_per_atom": 22, "magnetic_order": "ferromagnetic", "kind_of_order_is_decided_in_this_method": false}, "notes_on_the_results": {"notes": ["The highest energy at which Cs 5p holds most of the states is −7.98 eV, and the next band begins 4.35 eV above that.", "The remaining notes are on the crystal's structure and ground state.", "The ground state's moments on plutonium are the spins alone, without the orbital moments that spin–orbit coupling brings. The real moments on plutonium, and their order, may be quite different, or they may vanish.", "The magnetic order is undecided, since the lowest states are too close to rank with confidence. The spins lie 7.4 Å or more apart and hardly couple, so they would be paramagnetic at all but the lowest temperatures.", "The electrons with a U may settle in several states, and this is the lowest that a search found in this cell."]}, "run_times": {"this_property": ["r²SCAN+U single point with density of states (15 atoms, 4×4×4 k-mesh, 9×9×9 k-mesh for the density of states, spin-polarised): 57 s on 16 vCPUs (Intel Xeon)."]}}